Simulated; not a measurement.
{"conductor": "Rh (fcc)", "grain_boundary": "asymmetric 52.2° boundary (3 -4 0)/(2 -11 10) (Σ75)", "guest": "H", "series": ["3.69 guests per nm² at the asymmetric 52.2° boundary (3 -4 0)/(2 -11 10) (Σ75) of Rh (fcc)"], "method_of_the_energies": "Plane-wave PAW DFT in our DFT code, at 0 K, without vibrations or spin–orbit coupling. The periodic cell has 242 atoms, and two boundaries about 15 Å apart, which an inversion makes alike. r²SCAN relaxed its atoms (to 0.015 eV/Å, on a coarser mesh, and without the program's test for saddles) and its third vector. The energies are single points on a mesh of 20 k-points in the whole zone, in a single layer along the normal, with a Gaussian smearing of 0.15 eV extrapolated to none, and with the search for lower electronic states on. Those in PBEsol and RPBE are on r²SCAN's structures, scaled evenly to each method's own bulk volume. The plane waves fade out smoothly around 540 eV in r²SCAN, 510 eV in PBEsol and 510 eV in RPBE. The segregation energy is the mean cost of moving a guest to the boundary from the perfect crystal, so a negative one favours the boundary. In the perfect crystal the guest has the lowest of 3 forms that r²SCAN relaxed, in holes that a learned potential proposed or in an atom's place. That cell is fixed, and has 144 sites and 72 k-points. Any of the host's atoms that are gained or lost count at the bulk's energy. The clean boundary has the same cutoffs and k-points.", "method_of_the_resistance": "Landauer transmission at zero bias between two semi-infinite perfect crystals, from plane-wave PAW DFT in our DFT code, in r²SCAN, PBEsol and LAK (the meta-GGA of Lebeda, Aschebrock and Kümmel), all on one structure. The junction's potential comes from a slab of 356 atoms, with about 15 Å or more of each crystal, k-points that span 38 Å or more, a Gaussian smearing of 0.1 eV and no search for lower electronic states. Each crystal's potential comes from a bulk run of its own. The plane waves fade out smoothly around 540 eV in r²SCAN, 510 eV in PBEsol and 570 eV in LAK. The conductance per area, G, is averaged over the electrons' energies at 300 K, with the atoms at rest, and is summed over 52 inequivalent k-points in r²SCAN, on a fixed mesh of 10×10. With G₁ and G₂ the perfect crystals' ballistic conductances, the specific resistance is 1/G − (1/G₁ + 1/G₂)/2, a formula that takes the arriving electrons' directions to be randomised. 1 fΩ m² is 10⁻¹⁵ Ω m². The junction is one boundary of the periodic cell, cut midway to the next on each side, and not relaxed again. The program's second, refined self-consistent run was left out.", "structure_found_by": "The clean boundary is the lowest that r²SCAN relaxed after a search on learned potentials. Each of its repeats was given 4 guests. 2 independent searches, and one more from their best, made 2,587 trials on the learned NEP89 and PET-MAD-XS, many with annealing, that varied the guests' places and the host's atoms. The learned PET-MAD ranked the best, and another learned potential annealed the lowest again. r²SCAN relaxed 11 candidates, and this is the lowest that ended soundly, as the relaxation's mesh ranked them. No larger repeat was tried, and the search kept the boundary to a layer about 10 Å thick. The host could rebuild, so the added resistance includes any change of the host's own form, and the segregation energy any gain that the clean boundary's search had missed.", "tests": "For three lone O and C atoms at such boundaries in Ru and Cu, finer meshes at the boundary changed the segregation energy by at most 0.025 eV (2.5%). A finer sum over k-points, with 15 Å of each crystal in place of 11, changed the added resistance by at most 3% of itself. Thicker grains weren't tested with a guest. Without one, grains about 1.7 times as thick changed the resistance by 7% in MoSi2, by 4% in Cu and by under 2% in seven other conductors. On 15 ordered grain boundaries in 11 conductors, 25 Å of each crystal in the slab changed the resistance by at most 0.5%. As a second code, SIESTA with TBtrans repeated 21 of our smaller general boundaries and faults in PBEsol, on the same structures and by the same formula. Of those, 9 had guests, and all were drawn at random. Our DFT code's whole resistance differed from SIESTA's by a median 0.9%, and by at most 19%.", "lab_check": "We found no usable measurement of what a known amount of an impurity adds to a boundary's resistance. On elemental metals' clean boundaries this method missed its lab check, as in earlier studies, since real polycrystals resisted up to several times as much. These energies haven't been compared with measurements.", "geometry": {"chosen": "At random, from the boundaries with unlike planes on the two sides that fit a small periodic cell, are turned by over 15° and lie over 10° from a symmetric one, leaving out those near Σ3 to Σ11. It stands for a general boundary, but isn't a draw from a real film's.", "lower grain": {"plane": "(3 -4 0)", "along_x": "[4 3 1]"}, "upper grain": {"plane": "(2 -11 10)", "along_x": "[5 0 -1]"}, "disorientation_deg": 52.2, "that_smallest_equivalent_rotation's_axis_from_the_boundary's_normal_deg": 90, "sigma": 75, "largest_strain_of_either_grain_in_the_plane_percent": 0.0, "r²SCAN_lattice_constants_A": [3.801, 3.801, 3.801]}, "guests_per_nm2": 3.69, "segregation_energy_eV": {"r²SCAN": -0.39, "PBEsol": -0.34, "RPBE": -0.31}, "resistance": {"r²SCAN": {"specific_resistance_fOhm_m2": 0.428, "conductance_per_fOhm_m2": 1.166, "perfect_crystal's_ballistic_conductance_per_fOhm_m2": {"lower grain": 2.34, "upper grain": 2.32}, "percent_of_channels_reflected": {"lower grain": 50.2, "upper grain": 49.6}, "percent_that_must_reflect_for_want_of_a_channel_at_the_same_wavevector_of_this_cell": {"lower grain": 3.0, "upper grain": 2.0}, "change_in_the_resistance_on_every_other_k_point_percent": 0.7}, "PBEsol": {"specific_resistance_fOhm_m2": 0.437, "conductance_per_fOhm_m2": 1.151, "perfect_crystal's_ballistic_conductance_per_fOhm_m2": {"lower grain": 2.33, "upper grain": 2.3}, "percent_of_channels_reflected": {"lower grain": 50.6, "upper grain": 50.0}, "percent_that_must_reflect_for_want_of_a_channel_at_the_same_wavevector_of_this_cell": {"lower grain": 3.0, "upper grain": 2.0}, "change_in_the_resistance_on_every_other_k_point_percent": 0.7}, "LAK": {"specific_resistance_fOhm_m2": 0.417, "conductance_per_fOhm_m2": 1.184, "perfect_crystal's_ballistic_conductance_per_fOhm_m2": {"lower grain": 2.35, "upper grain": 2.33}, "percent_of_channels_reflected": {"lower grain": 49.6, "upper grain": 49.2}, "percent_that_must_reflect_for_want_of_a_channel_at_the_same_wavevector_of_this_cell": {"lower grain": 3.0, "upper grain": 2.0}, "change_in_the_resistance_on_every_other_k_point_percent": 0.3}}, "its_range_across_methods_as_percent_of_their_mean": 4.6, "resistivity_that_one_such_boundary_across_a_line_every_10_nm_would_add_uOhm_cm": {"r²SCAN": 4.28, "PBEsol": 4.37, "LAK": 4.17}, "the_clean_boundary": {"r²SCAN_energy_J_m2": 1.53, "specific_resistance_fOhm_m2": {"r²SCAN": 0.414, "PBEsol": 0.423, "LAK": 0.403}}, "added_resistance": {"fOhm_m2": {"r²SCAN": 0.014, "PBEsol": 0.014, "LAK": 0.015}, "as_percent_of_the_clean": {"r²SCAN": 3.4, "PBEsol": 3.2, "LAK": 3.7}, "agreement": "Every method has the resistance rise.", "fOhm_m2_on_every_other_k_point": {"r²SCAN": 0.016, "PBEsol": 0.014, "LAK": 0.016}}, "the_boundary": {"about": "In r²SCAN, against the perfect crystal with as many atoms. An atom is disturbed if its dozen or so nearest neighbours lie, as a root mean square, over 0.27 Å from their places on either side. Those counts, the distances and the holes are of the host's atoms alone. A guest's neighbours reach to 1.25 times its shortest bond to another element, allowing for the atoms' sizes.", "guests": [{"height_over_the_boundary's_plane_A": 0.8, "neighbours_A": [["Rh", 1.82], ["Rh", 1.85], ["Rh", 1.85], ["Rh", 2.13]], "Voronoi_volume_A3": 9.6, "Bader_charge_e": -0.13}, {"height_over_the_boundary's_plane_A": -2.3, "neighbours_A": [["Rh", 1.85], ["Rh", 1.86], ["Rh", 1.91], ["Rh", 1.94]], "Voronoi_volume_A3": 9.2, "Bader_charge_e": -0.13}, {"height_over_the_boundary's_plane_A": 0.0, "neighbours_A": [["Rh", 1.77], ["Rh", 1.86], ["Rh", 1.89]], "Voronoi_volume_A3": 9.0, "Bader_charge_e": -0.11}, {"height_over_the_boundary's_plane_A": -1.1, "neighbours_A": [["Rh", 1.75], ["Rh", 1.75], ["Rh", 1.86]], "Voronoi_volume_A3": 10.2, "Bader_charge_e": -0.14}], "the_guest_in_the_bulk": {"sort": "an added atom", "neighbours_A": [["Rh", 1.94], ["Rh", 1.94], ["Rh", 1.94], ["Rh", 1.94], ["Rh", 1.94], ["Rh", 1.94]], "Voronoi_volume_A3": 7.3, "Bader_charge_e": -0.1}, "with_the_guests": {"repeat's_area_A2": 108.3, "excess_volume_A3_per_A2": 0.37, "disturbed_atoms_per_nm2": 36.0, "thickness_of_their_layer_A": 7.6, "change_in_pairs_within_3.24_A_per_nm2": {"Rh–Rh": -22.2}, "shortest_distances_A": {"Rh–Rh": {"here": 2.45, "in_the_bulk": 2.69}}, "roomiest_hole's_distance_to_its_atoms_A": {"here": 2.15, "in_the_bulk": 1.9}}, "clean": {"repeat's_area_A2": 108.3, "excess_volume_A3_per_A2": 0.29, "disturbed_atoms_per_nm2": 36.0, "thickness_of_their_layer_A": 7.5, "change_in_pairs_within_3.24_A_per_nm2": {"Rh–Rh": -22.2}, "shortest_distances_A": {"Rh–Rh": {"here": 2.46, "in_the_bulk": 2.69}}, "roomiest_hole's_distance_to_its_atoms_A": {"here": 2.19, "in_the_bulk": 1.9}}}, "structure": {"repeat_in_the_plane_A": [[9.6897, 0.0, 0.0], [2.2361, 11.1804, 0.0]], "lower_crystal": {"fills_the_heights_below_A": 0.0, "vectors_A": [[0.7454, 3.7268, 0.0], [-8.9443, 3.7268, 0.0], [-2.6088, 0.5218, 0.3801]], "atoms_A": [["Rh", 6.895, 3.466, -0.19]]}, "atoms_between_A": [["Rh", 5.024, 7.709, 0.185], ["Rh", 3.546, 0.262, 0.192], ["Rh", 4.291, 3.988, 0.196], ["Rh", 2.424, 8.234, 0.565], ["Rh", 0.935, 0.783, 0.568], ["Rh", 1.679, 4.511, 0.578], ["Rh", 9.497, 8.754, 0.935], ["Rh", 8.012, 1.304, 0.943], ["Rh", 8.763, 5.04, 0.962], ["Rh", 6.15, 5.554, 1.33], ["Rh", 5.409, 1.831, 1.332], ["Rh", 6.886, 9.275, 1.334], ["Rh", 2.801, 2.354, 1.702], ["Rh", 3.538, 6.066, 1.708], ["Rh", 4.289, 9.806, 1.709], ["Rh", 11.366, 10.319, 2.08], ["Rh", 10.622, 6.599, 2.089], ["Rh", 9.874, 2.874, 2.089], ["Rh", 8.751, 10.838, 2.452], ["Rh", 8.001, 7.129, 2.472], ["Rh", 7.269, 3.401, 2.476], ["Rh", 3.913, 0.201, 2.844], ["Rh", 5.389, 7.633, 2.85], ["Rh", 4.657, 3.915, 2.855], ["Rh", 2.799, 8.16, 3.216], ["Rh", 1.3, 0.72, 3.218], ["Rh", 2.047, 4.42, 3.244], ["Rh", 8.369, 1.232, 3.578], ["Rh", 9.875, 8.673, 3.589], ["Rh", 9.129, 4.972, 3.614], ["Rh", 7.241, 9.203, 3.987], ["Rh", 6.52, 5.497, 4.004], ["Rh", 5.79, 1.752, 4.011], ["Rh", 4.657, 9.758, 4.348], ["Rh", 3.906, 5.981, 4.376], ["Rh", 3.169, 2.257, 4.377], ["Rh", 2.052, 10.224, 4.732], ["Rh", 1.322, 6.505, 4.74], ["Rh", 10.232, 2.792, 4.754], ["Rh", 9.102, 10.742, 5.076], ["Rh", 8.378, 7.06, 5.125], ["Rh", 7.644, 3.345, 5.183], ["Rh", 5.079, 3.839, 5.491], ["Rh", 4.318, 0.159, 5.51], ["Rh", 5.762, 7.572, 5.543], ["Rh", 3.192, 8.095, 5.851], ["Rh", 1.666, 0.635, 5.881], ["Rh", 2.357, 4.291, 6.009], ["H", 3.526, 2.852, 6.095], ["Rh", 8.733, 1.06, 6.155], ["Rh", 10.292, 8.582, 6.223], ["Rh", 9.476, 4.925, 6.278], ["Rh", 6.869, 5.481, 6.662], ["Rh", 7.636, 9.151, 6.67], ["Rh", 6.241, 1.765, 6.77], ["Rh", 5.115, 9.69, 6.93], ["Rh", 4.252, 5.834, 7.039], ["H", 1.935, 1.547, 7.351], ["Rh", 1.719, 6.469, 7.384], ["Rh", 10.198, 2.738, 7.398], ["Rh", 2.52, 10.285, 7.562], ["Rh", 9.55, 10.534, 7.624], ["Rh", 8.842, 6.975, 7.732], ["Rh", 4.103, 3.271, 7.865], ["Rh", 4.397, 0.458, 8.076], ["Rh", 7.89, 3.871, 8.317], ["Rh", 3.708, 7.978, 8.377], ["H", 6.94, 6.075, 8.426], ["Rh", 6.334, 7.734, 8.494], ["Rh", 8.236, 1.398, 8.642], ["Rh", 10.798, 8.517, 8.82], ["Rh", 1.878, 4.454, 8.9], ["Rh", 2.26, 1.769, 9.057], ["H", 4.663, 6.619, 9.199], ["Rh", 5.594, 5.052, 9.276], ["Rh", 4.696, 10.308, 9.314], ["Rh", 5.905, 2.336, 9.473], ["Rh", 8.443, 10.916, 9.8], ["Rh", 9.268, 5.576, 9.881], ["Rh", 8.604, 8.304, 9.889], ["Rh", 9.716, 2.957, 10.045], ["Rh", 0.295, 0.263, 10.17], ["Rh", 3.298, 6.192, 10.378], ["Rh", 3.713, 3.499, 10.5], ["Rh", 2.915, 8.877, 10.561], ["Rh", 4.033, 0.807, 10.726], ["Rh", 6.543, 9.334, 10.851], ["Rh", 6.96, 6.689, 10.954], ["Rh", 7.393, 4.033, 10.991], ["Rh", 7.784, 1.37, 11.219], ["Rh", 10.323, 9.878, 11.311], ["Rh", 10.699, 7.266, 11.366], ["Rh", 1.451, 4.62, 11.522], ["Rh", 1.817, 1.92, 11.713], ["Rh", 4.4, 10.466, 11.935], ["Rh", 4.752, 7.792, 12.015], ["Rh", 5.139, 5.137, 12.025], ["Rh", 5.526, 2.478, 12.175], ["Rh", 8.135, 10.983, 12.391], ["Rh", 8.467, 8.33, 12.509], ["Rh", 8.87, 5.68, 12.537], ["Rh", 9.248, 3.022, 12.689], ["Rh", 9.598, 0.354, 12.861], ["Rh", 2.886, 6.236, 13.065], ["Rh", 2.53, 8.886, 13.08], ["Rh", 3.274, 3.562, 13.186], ["Rh", 3.662, 0.917, 13.386], ["Rh", 6.262, 9.434, 13.529], ["Rh", 6.632, 6.769, 13.61], ["Rh", 6.996, 4.118, 13.686], ["Rh", 7.373, 1.451, 13.861], ["Rh", 9.98, 9.971, 14.024], ["Rh", 10.349, 7.32, 14.113], ["Rh", 1.032, 4.66, 14.197], ["Rh", 1.41, 1.998, 14.355], ["Rh", 4.024, 10.529, 14.552], ["Rh", 4.401, 7.864, 14.666], ["Rh", 4.768, 5.205, 14.682], ["Rh", 5.151, 2.556, 14.861], ["Rh", 7.756, 11.077, 15.043], ["Rh", 8.116, 8.419, 15.158]], "upper_crystal": {"fills_the_heights_above_A": 15.191, "vectors_A": [[9.6897, 0.0, 0.0], [2.2361, 11.1804, 0.0], [0.3727, -2.6585, 0.1267]], "atoms_A": [["Rh", 8.497, 5.755, 15.254]]}}, "run_times": ["search for the boundary's low forms, on the learned potentials NEP89, PET-MAD-XS and PET-MAD, 3 runs: 3,957 to 4,038 s each on 32 vCPUs (AMD EPYC).", "anneals by molecular dynamics, and relaxations with a learned potential, and not DFT (242 atoms): 722 s on one shared H100.", "r²SCAN relaxation of a form of the boundary, in our DFT code, 11 runs (242 atoms): 24 to 49 s each on one H100.", "r²SCAN single points of the grains' perfect crystals, in our DFT code, 2 runs (1 atoms): 9 to 11 s each on one H200.", "r²SCAN relaxation of the clean boundary, in our DFT code (234 atoms): 13 s on one H200.", "relaxations of the guest in the perfect crystal's holes, on the learned potential PET-MAD (145 atoms): 59 s on 32 vCPUs (Intel Xeon).", "r²SCAN relaxation of the guest in the perfect crystal, in our DFT code, 3 runs (144 to 145 atoms): 12 to 19 s each on one H100.", "r²SCAN single point of the perfect supercell, in our DFT code, 2 runs (144 atoms): 12 to 71 s each on one H200.", "r²SCAN single point of the guest in the perfect crystal, in our DFT code (145 atoms): 101 s on one H100.", "PBEsol relaxation of the bulk, in our DFT code (1 atoms): 6 s on 16 vCPUs (AMD EPYC).", "PBEsol single point of the guest in the perfect crystal, in our DFT code (145 atoms): 62 s on one H100.", "PBEsol single point of the perfect supercell, in our DFT code (144 atoms): 40 s on one H200.", "RPBE relaxation of the bulk, in our DFT code (1 atoms): 6 s on 16 vCPUs (AMD EPYC).", "RPBE single point of the guest in the perfect crystal, in our DFT code (145 atoms): 66 s on one H100.", "RPBE single point of the perfect supercell, in our DFT code (144 atoms): 49 s on one H200.", "r²SCAN single point of the bicrystal with its guests, in our DFT code (242 atoms): 101 s on one H100.", "PBEsol single point of the bicrystal with its guests, in our DFT code (242 atoms): 51 s on one H100.", "PBEsol single points of the grains' perfect crystals, in our DFT code (1 atoms): 9 s on one H200.", "RPBE single point of the bicrystal with its guests, in our DFT code (242 atoms): 53 s on one H100.", "RPBE single points of the grains' perfect crystals, in our DFT code (1 atoms): 26 s on one H200.", "r²SCAN single point of the bicrystal, in our DFT code (234 atoms): 86 s on one H200.", "PBEsol single point of the bicrystal, in our DFT code (234 atoms): 45 s on one H200.", "RPBE single point of the bicrystal, in our DFT code (234 atoms): 47 s on one H200.", "r²SCAN transmission in our DFT code (356 atoms): 369 s on one H100.", "PBEsol transmission in our DFT code (356 atoms): 330 s on one H100.", "LAK transmission in our DFT code (356 atoms): 417 s on one H100.", "r²SCAN transmission in our DFT code (352 atoms): 348 s on one H200.", "PBEsol transmission in our DFT code (352 atoms): 301 s on one H200.", "LAK transmission in our DFT code (352 atoms): 393 s on one H200.", "r²SCAN relaxation of the boundary with its guests taken out again, in our DFT code (234 atoms): 19 s on one H100."]}